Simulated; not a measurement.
{"formula": "Ba3PS", "space_group": "P2_1/m", "property": "electric field gradients and quadrupole couplings", "method": {"name": "r²SCAN+rVV10", "program": "dft", "known_error": "In our tests on 74 crystals, none a known magnet or with a U, 83 quadrupole couplings lay typically 10% from the measured ones, but small ones can be far off, and in four salts with nearly degenerate d orbitals Fe's Mössbauer splittings were mostly 1.6 to 3 times too large."}, "notes": ["The gradients are for atoms at rest. Vzz is the tensor's principal value of largest size. A coupling is the size of eQVzz/h, for the isotope's tabulated quadrupole moment Q (Stone, IAEA, INDC(NDS)-0833, 2021). A site's number counts its element's sites in the structure's order.", "The gradients are those of the magnetic state, whose order, uneven filling of the orbitals or slight distortion can give a site a gradient or an asymmetry that the structure's symmetry forbids. Where it makes a site's atoms differ, the largest is given. An NQR line leaves out the hyperfine field of that order, which would split it.", "The remaining notes are on the crystal's structure and ground state.", "r²SCAN+rVV10 can give a metal moments that are too large, or that the real one lacks, and can choose the wrong order."], "caution": "Some of these results are doubtful; see the notes after them.", "values": {"sites": {"Ba1": {"Vzz_1e21_V_per_m2": -12.7, "asymmetry": 0.04, "isotope": "137Ba", "quadrupole_coupling_size_MHz": 72.3, "highest_NQR_line_MHz": 36.2}, "Ba2": {"Vzz_1e21_V_per_m2": 5.3, "asymmetry": 0.51, "isotope": "137Ba", "quadrupole_coupling_size_MHz": 30.2, "highest_NQR_line_MHz": 15.8}, "Ba3": {"Vzz_1e21_V_per_m2": 12.1, "asymmetry": 0.53, "isotope": "137Ba", "quadrupole_coupling_size_MHz": 68.8, "highest_NQR_line_MHz": 36.0}, "P": {"Vzz_1e21_V_per_m2": 1.5, "asymmetry": 0.03}, "S": {"Vzz_1e21_V_per_m2": -0.18, "asymmetry": 0.49, "Vzz_axis": "at 58° to its shortest bond (to Ba)", "isotope": "33S", "quadrupole_coupling_size_MHz": 0.3, "highest_NQR_line_MHz": 0.156}}}, "structure": {"cell": {"a": 7.709, "b": 4.546, "c": 11.774, "beta": 101.69}, "sites": [["Ba", "2e", 0.0189, 0.25, 0.3361], ["Ba", "2e", 0.268, 0.25, 0.9934], ["Ba", "2e", 0.4537, 0.25, 0.6598], ["P", "2e", 0.6395, 0.25, 0.1697], ["S", "2e", 0.7656, 0.25, 0.5172]], "relaxed_in": "r²SCAN+rVV10", "starting_structure": "a calculated one from the Alexandria database"}, "ground_state": {"method": "r²SCAN+rVV10", "program": "dft", "energy_above_hull_meV_per_atom": 90, "magnetic_order": "ferromagnetic", "kind_of_order_is_decided_in_this_method": false}, "notes_on_the_results": {"notes": ["By Löwdin's projections, S's p orbital along the axis of Vzz holds 1.60 electrons, and the two across it 1.61 each on average. These counts move charge from anions to cations, so they compare only between sites with like neighbours, and to about 0.03 electron. In our tests an imbalance of under 0.2 electron followed the gradient poorly.", "At Ba1, Ba2, Ba3 and P, a coarser mesh of k-points may change the gradient by up to a quarter, or by 0.04 × 10²¹ V/m² where it is small.", "The remaining notes are on the crystal's structure and ground state.", "The magnetic order is undecided, since a rougher run with opposed spins, which are slight within the atomic spheres, ended near or below parallel spins and wasn't followed up.", "The ground state's bands, in r²SCAN+rVV10, touch or overlap only slightly, and that functional can close a real gap."]}, "run_times": {"this_property": ["r²SCAN+rVV10 single point with electric field gradients, 2 runs (10 atoms, spin-polarised): 76 s (490 k-points) and 2.5 min (972 k-points) on 16 vCPUs (AMD EPYC).", "r²SCAN+rVV10 single point (10 atoms, 252 k-points, spin-polarised): 63 s on 16 vCPUs (AMD EPYC).", "Together these used 77 vCPU-minutes."]}}